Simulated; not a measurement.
{"material": "EuSi₂ on GaSb(110)", "family": "semiconductors under one contact", "design": {"semiconductor": "GaSb", "face": "(110)", "contact": "EuSi2"}, "name": "EuSi₂ on GaSb(110)", "semiconductor": "GaSb", "semiconductor_face": "(110)", "contact": "EuSi2", "contact_structure": "ThSi₂ type", "contact_space_group": "I4_1/amd", "spin": "collinear, started from parallel moments", "terminating_element": null, "segregated_element": null, "method": "Periodic cells of alternating semiconductor and contact, each with two interfaces and its own orientation of the contact, which takes the strain. The learned potential PET-MAD chose each cell's endings and arrangement. Our DFT code then relaxed all but the semiconductor's middle in r²SCAN (PAW, 480 eV). A barrier joins r²SCAN's Fermi level to the bulk's HSE06 band edges through the electrostatic potential in that middle, with spin–orbit coupling in the valence edge. It and the interface energy are means of the cell's two interfaces. The interface energy is against the bulk semiconductor and the strained contact, whose strain energy is r²SCAN's, at the chemical potentials given, which are in the middle of any range that is left free, and against the pure element for any added atoms. What any stress in that crystal adds to their difference is taken out. The comparison with measurements doesn't test that strain energy. The interface energy with no reservoir has each cell at the potentials that favour it least, of those that the two crystals allow. A relaxation has settled once its forces are under 0.12 eV/Å and the next step promises under 0.03 eV, or once they are under 0.35 eV/Å and two steps have gained under 0.03 eV.", "check_against_measurements": {"summary": "The calculated electron barriers were compared with 84 published values, for cleanly laid metals and a few silicides on 16 semiconductors, and their difference between two semiconductors under one contact was 0.42 eV off (root mean square), or 0.38 eV without two partly finished cases. Diamond, SiC, GaN and ZnO were then set aside, as their barriers had been 0.6 to 1.2 eV off in separate checks of changing the contact, and on the other eleven it was 0.30 eV off, against 0.58 eV for predicting none, with barriers that were 0.16 eV too low on average, and nearly 0.4 eV on ZnS, ZnTe and CdTe. The difference between two contacts on one III–V crystal was worse than predicting none, and so was that between two nitrides or other such compounds on Si or Ge. On Ge, counting a later comparison, six of the seven contacts that were calculated under 0.35 eV measure 0.49 to 0.60. The ordered alloys, InAs, GaSb, AlSb, AlP, BP, BAs, BeTe, CdSe, the polar faces of CdS, compound contacts on any of these but Si and Ge, hole barriers, interface energies and the effect of changing the face are unchecked.", "properties": {"electron barrier": {"bar": "missed, with an error in a change of 0.42 eV, against a bar of 0.40 and 1.50 for predicting no change, once two partly finished cases are counted", "least_change_taken_as_resolved": "0.45 eV"}}, "failed": {"a barrier's change between two contacts on one III–V crystal": "an error in a change of 0.22 eV, against a bar of 0.40 and 0.17 for predicting no change", "a barrier's change between two nitrides or other such compounds on Si or Ge": "an error in a change of 0.36 eV, against a bar of 0.40 and 0.26 for predicting no change"}}, "notes": ["every interface is clean and at 0 K; the search lets the outer 3 to 4 Å of each crystal mix, which for a reactive metal can take up most or all of the contact, as that may be only 11 Å thick", "the search is short and can miss the lowest arrangement, and the barriers have no image lowering or band bending", "the k-mesh is shifted to leave out the zone's centre, so states at a band's very edge aren't sampled; a negative barrier means that the Fermi level lies in the band, and its size is rough", "VASP supplied the band edges' small steps from the k-mesh to the true extrema, and the spin–orbit shift", "the learned potential was given Sr in place of Eu"], "caution": "Some of these results are doubtful; see the notes after them.", "electron_barrier_eV": 0.39, "hole_barrier_eV": 0.15, "hse06_band_gap_eV": 0.54, "interface_energy_J_per_m2": 0.08, "interface_energy_with_no_reservoir_J_per_m2": 0.67, "values_are": "means over the cells", "cells_without_a_result": 0, "barrier_standard_error_eV": 0.11, "barrier_standard_error_is": "from the difference between a cell's two interfaces", "chemical_potentials_against_the_elements_eV": {"Ga": -0.23, "Sb": -0.23, "Eu": -0.88, "Si": -0.44}, "cells": [{"contact_face": "(001)", "contact_strains_percent": [1.6, -4.2], "area_angstrom2": 106.4, "formula": "Eu40Ga52Sb52Si60", "electron_barrier_eV": 0.37, "hole_barrier_eV": 0.17, "interface_energy_J_per_m2": -0.09, "rough_electron_barriers_at_the_semiconductors_upper_and_lower_faces_from_the_field_in_its_middle_eV": [0.54, 0.2], "depth_of_the_deepest_atom_whose_bonding_differs_from_the_bulks_angstrom": 4.2, "k_mesh": [4, 2, 1], "largest_force_eV_per_angstrom": 0.041, "relaxation_settled": true, "thickest_mixed_layer_angstrom": 3.0, "contact_atoms": 100, "contact_atoms_over_3.6_angstrom_from_the_semiconductors": 81, "structure_from_the_learned_potential": {"lattice_angstrom": [[8.672, 0.0, 0.0], [0.0, 12.264, 0.0], [-4.204, -2.996, 49.842]], "species": ["Si", "Si", "Si", "Si", "Si", "Si", "Si", "Si", "Si", "Si", "Si", "Si", "Eu", "Eu", "Eu", "Eu", "Eu", "Sb", "Ga", "Ga", "Eu", "Sb", "Sb", "Ga", "Ga", "Sb", "Sb", "Eu", "Eu", "Ga", "Sb", "Ga", "Sb", "Sb", "Ga", "Ga", "Ga", "Sb", "Sb", "Ga", "Sb", "Sb", "Ga", "Ga", "Sb", "Sb", "Sb", "Sb", "Ga", "Ga", "Ga", "Ga", "Sb", "Sb", "Sb", "Sb", "Ga", "Ga", "Ga", "Ga", "Sb", "Sb", "Sb", "Sb", "Ga", "Ga", "Ga", "Ga", "Sb", "Sb", "Sb", "Sb", "Ga", "Ga", "Ga", "Ga", "Sb", "Sb", "Sb", "Sb", "Ga", "Ga", "Ga", "Ga", "Sb", "Sb", "Sb", "Sb", "Ga", "Ga", "Ga", "Ga", "Ga", "Ga", "Sb", "Sb", "Sb", "Sb", "Ga", "Ga", "Sb", "Sb", "Ga", "Ga", "Ga", "Ga", "Sb", "Sb", "Sb", "Ga", "Sb", "Ga", "Ga", "Ga", "Sb", "Sb", "Sb", "Sb", "Ga", "Ga", "Sb", "Sb", "Ga", "Ga", "Eu", "Eu", "Eu", "Eu", "Eu", "Eu", "Eu", "Eu", "Si", "Si", "Si", "Si", "Si", "Si", "Si", "Si", "Si", "Si", "Si", "Si", "Eu", "Eu", "Eu", "Eu", "Eu", "Eu", "Si", "Si", "Si", "Si", "Si", "Si", "Si", "Si", "Si", "Si", "Si", "Si", "Eu", "Eu", "Eu", "Eu", "Eu", "Eu", "Si", "Si", "Si", "Si", "Si", "Si", "Si", "Si", "Si", "Si", "Si", "Si", "Eu", "Eu", "Eu", "Eu", "Eu", "Eu", "Si", "Si", "Si", "Si", "Si", "Si", "Si", "Si", "Si", "Si", "Si", "Si", "Eu", "Eu", "Eu", "Eu", "Eu", "Eu"], "cartesian_positions_angstrom": [[6.45, 11.046, -17.293], [2.078, 6.888, -17.287], [2.05, 2.801, -17.26], [1.989, 10.999, -17.249], [6.338, 2.764, -17.218], [6.371, 6.894, -17.203], [6.258, 9.016, -16.088], [2.068, 8.946, -16.047], [2.11, 4.868, -16.015], [1.976, 0.737, -15.95], [6.447, 0.746, -15.937], [6.282, 4.824, -15.909], [8.563, 6.773, -14.895], [8.552, 2.927, -14.868], [4.114, 2.763, -14.734], [4.237, 11.052, -14.6], [4.197, 7.062, -14.599], [7.1, 9.376, -13.71], [1.442, 9.447, -13.696], [6.252, 4.813, -13.239], [0.001, 12.193, -13.166], [6.303, 2.104, -12.312], [1.891, 2.812, -12.227], [0.052, 4.935, -12.185], [3.716, 5.025, -12.168], [1.73, 7.134, -12.116], [4.236, 9.636, -11.397], [6.988, 7.514, -10.945], [3.875, 0.624, -10.583], [1.936, 9.04, -10.079], [8.48, 10.815, -10.045], [6.42, 2.996, -9.772], [4.317, 4.648, -9.594], [8.473, 4.632, -9.525], [2.042, 3.247, -9.524], [5.825, 10.241, -9.307], [0.089, 12.127, -7.711], [2.096, 7.771, -7.672], [6.336, 7.889, -7.67], [4.713, 11.959, -7.662], [2.321, 1.343, -7.617], [6.625, 1.493, -7.582], [4.254, 6.254, -7.495], [8.554, 6.332, -7.474], [0.0, 10.731, -5.42], [0.0, 4.599, -5.42], [4.336, 10.731, -5.42], [4.336, 4.599, -5.42], [2.168, 3.066, -5.42], [2.168, 9.198, -5.42], [6.504, 3.066, -5.42], [6.504, 9.198, -5.42], [2.168, 1.533, -3.252], [2.168, 7.665, -3.252], [6.504, 1.533, -3.252], [6.504, 7.665, -3.252], [4.336, 6.132, -3.252], [4.336, 0.0, -3.252], [0.0, 6.132, -3.252], [0.0, 0.0, -3.252], [4.336, 4.599, -1.084], [4.336, 10.731, -1.084], [0.0, 4.599, -1.084], [0.0, 10.731, -1.084], [6.504, 9.198, -1.084], [6.504, 3.066, -1.084], [2.168, 9.198, -1.084], [2.168, 3.066, -1.084], [6.504, 7.665, 1.084], [6.504, 1.533, 1.084], [2.168, 7.665, 1.084], [2.168, 1.533, 1.084], [0.0, 0.0, 1.084], [0.0, 6.132, 1.084], [4.336, 0.0, 1.084], [4.336, 6.132, 1.084], [0.0, 10.731, 3.252], [0.0, 4.599, 3.252], [4.336, 10.731, 3.252], [4.336, 4.599, 3.252], [2.168, 3.066, 3.252], [2.168, 9.198, 3.252], [6.504, 3.066, 3.252], [6.504, 9.198, 3.252], [2.168, 1.533, 5.42], [2.168, 7.665, 5.42], [6.504, 1.533, 5.42], [6.504, 7.665, 5.42], [4.336, 6.132, 5.42], [4.336, 0.0, 5.42], [0.0, 6.132, 5.42], [0.0, 0.0, 5.42], [2.166, 3.08, 7.572], [6.502, 3.08, 7.572], [4.336, 10.721, 7.59], [4.334, 4.602, 7.591], [8.67, 4.602, 7.591], [-0.0, 10.721, 7.59], [2.168, 9.179, 7.607], [6.504, 9.179, 7.608], [6.502, 1.534, 9.717], [2.166, 1.534, 9.717], [4.334, 12.263, 9.758], [8.67, 12.263, 9.758], [8.669, 6.128, 9.769], [4.333, 6.128, 9.769], [2.165, 7.655, 9.798], [6.501, 7.655, 9.798], [4.33, 10.775, 11.922], [2.162, 9.26, 11.918], [8.666, 10.774, 11.923], [6.497, 9.259, 11.918], [6.505, 2.93, 11.944], [2.169, 2.93, 11.944], [0.001, 4.642, 11.99], [4.338, 4.642, 11.99], [2.164, 1.35, 14.149], [6.5, 1.349, 14.149], [4.342, 6.503, 14.286], [0.006, 6.503, 14.286], [2.171, 8.128, 14.316], [6.508, 8.128, 14.316], [8.667, 11.924, 14.346], [4.331, 11.924, 14.346], [6.513, 4.474, 14.689], [2.177, 4.474, 14.689], [0.019, 9.931, 16.905], [4.356, 9.931, 16.905], [4.349, 1.657, 16.948], [0.013, 1.657, 16.948], [4.351, 6.087, 17.401], [0.014, 6.088, 17.401], [2.178, 3.903, 18.242], [6.514, 3.903, 18.242], [6.515, 12.002, 18.344], [2.178, 12.002, 18.344], [2.18, 8.038, 18.465], [6.516, 8.038, 18.466], [2.179, 1.836, 19.546], [6.515, 1.836, 19.546], [6.514, 10.049, 19.7], [2.178, 10.049, 19.7], [6.516, 5.942, 19.686], [2.179, 5.942, 19.686], [0.013, 3.878, 20.721], [0.013, 12.087, 20.748], [0.013, 8.0, 20.829], [4.35, 3.878, 20.72], [4.349, 12.087, 20.747], [4.349, 8.0, 20.829], [2.183, 5.919, 22.03], [2.182, 1.865, 21.949], [2.183, 10.058, 22.049], [6.519, 5.92, 22.031], [6.518, 1.865, 21.948], [6.519, 10.057, 22.05], [0.014, 5.917, 23.174], [0.014, 1.87, 23.14], [0.014, 10.063, 23.186], [4.35, 5.916, 23.172], [4.349, 1.87, 23.138], [4.35, 10.064, 23.185], [2.182, 7.988, 24.373], [2.181, 3.882, 24.37], [2.181, 12.103, 24.37], [6.516, 7.988, 24.376], [6.518, 3.882, 24.368], [6.518, 12.103, 24.37], [0.011, 5.932, 25.503], [0.012, 1.856, 25.491], [0.009, 10.042, 25.511], [4.343, 5.931, 25.501], [4.343, 1.857, 25.488], [4.344, 10.043, 25.51], [0.015, 7.988, 26.742], [0.013, 3.892, 26.749], [0.013, 12.081, 26.752], [4.341, 7.987, 26.743], [4.344, 3.89, 26.747], [4.342, 12.084, 26.75], [6.513, 5.95, 27.862], [6.516, 1.855, 27.861], [6.512, 10.037, 27.866], [2.182, 5.94, 27.875], [2.179, 1.86, 27.886], [2.181, 10.045, 27.868], [0.007, 8.005, 29.066], [0.006, 3.91, 29.081], [0.009, 12.076, 29.086], [4.348, 7.999, 29.074], [4.354, 3.899, 29.081], [4.35, 12.092, 29.083], [6.512, 7.996, 30.237], [6.524, 3.903, 30.205], [6.524, 12.081, 30.222], [2.175, 8.002, 30.219], [2.169, 3.911, 30.276], [2.17, 12.081, 30.255], [0.001, 10.02, 31.495], [0.003, 5.974, 31.447], [0.019, 1.857, 31.462], [4.35, 10.052, 31.464], [4.345, 5.943, 31.438], [4.333, 1.858, 31.481]]}, "structure_relaxed_in_r2scan": {"lattice_angstrom": [[8.672, 0.0, 0.0], [0.0, 12.264, 0.0], [-4.199, -3.006, 49.288]], "species": ["Si", "Si", "Si", "Si", "Si", "Si", "Si", "Si", "Si", "Si", "Si", "Si", "Eu", "Eu", "Eu", "Eu", "Eu", "Sb", "Ga", "Ga", "Eu", "Sb", "Sb", "Ga", "Ga", "Sb", "Sb", "Eu", "Eu", "Ga", "Sb", "Ga", "Sb", "Sb", "Ga", "Ga", "Ga", "Sb", "Sb", "Ga", "Sb", "Sb", "Ga", "Ga", "Sb", "Sb", "Sb", "Sb", "Ga", "Ga", "Ga", "Ga", "Sb", "Sb", "Sb", "Sb", "Ga", "Ga", "Ga", "Ga", "Sb", "Sb", "Sb", "Sb", "Ga", "Ga", "Ga", "Ga", "Sb", "Sb", "Sb", "Sb", "Ga", "Ga", "Ga", "Ga", "Sb", "Sb", "Sb", "Sb", "Ga", "Ga", "Ga", "Ga", "Sb", "Sb", "Sb", "Sb", "Ga", "Ga", "Ga", "Ga", "Ga", "Ga", "Sb", "Sb", "Sb", "Sb", "Ga", "Ga", "Sb", "Sb", "Ga", "Ga", "Ga", "Ga", "Sb", "Sb", "Sb", "Ga", "Sb", "Ga", "Ga", "Ga", "Sb", "Sb", "Sb", "Sb", "Ga", "Ga", "Sb", "Sb", "Ga", "Ga", "Eu", "Eu", "Eu", "Eu", "Eu", "Eu", "Eu", "Eu", "Si", "Si", "Si", "Si", "Si", "Si", "Si", "Si", "Si", "Si", "Si", "Si", "Eu", "Eu", "Eu", "Eu", "Eu", "Eu", "Si", "Si", "Si", "Si", "Si", "Si", "Si", "Si", "Si", "Si", "Si", "Si", "Eu", "Eu", "Eu", "Eu", "Eu", "Eu", "Si", "Si", "Si", "Si", "Si", "Si", "Si", "Si", "Si", "Si", "Si", "Si", "Eu", "Eu", "Eu", "Eu", "Eu", "Eu", "Si", "Si", "Si", "Si", "Si", "Si", "Si", "Si", "Si", "Si", "Si", "Si", "Eu", "Eu", "Eu", "Eu", "Eu", "Eu"], "cartesian_positions_angstrom": [[6.427, 11.051, -17.052], [2.061, 6.868, -17.047], [2.047, 2.808, -17.011], [2.0, 11.021, -17.024], [6.341, 2.761, -17.006], [6.351, 6.888, -17.005], [6.28, 8.994, -15.891], [2.071, 8.942, -15.872], [2.078, 4.865, -15.739], [2.008, 0.76, -15.714], [6.445, 0.754, -15.705], [6.315, 4.841, -15.753], [8.54, 6.828, -14.795], [8.531, 2.946, -14.774], [4.164, 2.791, -14.667], [4.227, 11.01, -14.582], [4.187, 7.016, -14.593], [7.135, 9.411, -13.521], [1.452, 9.478, -13.559], [6.287, 4.926, -13.185], [0.002, 12.234, -13.244], [6.358, 2.172, -12.316], [1.949, 2.676, -12.233], [0.132, 4.905, -12.253], [3.698, 4.992, -12.242], [1.757, 7.14, -12.079], [4.232, 9.687, -11.414], [6.995, 7.445, -10.928], [4.017, 0.694, -10.579], [1.929, 9.061, -10.059], [8.463, 10.823, -10.088], [6.41, 3.039, -9.751], [4.277, 4.642, -9.614], [8.51, 4.61, -9.561], [2.055, 3.171, -9.541], [5.833, 10.196, -9.31], [0.069, 12.111, -7.733], [2.098, 7.778, -7.668], [6.338, 7.875, -7.675], [4.684, 11.945, -7.685], [2.31, 1.31, -7.617], [6.608, 1.491, -7.59], [4.25, 6.244, -7.516], [8.562, 6.314, -7.51], [0.0, 10.731, -5.42], [0.0, 4.599, -5.42], [4.336, 10.731, -5.42], [4.336, 4.599, -5.42], [2.168, 3.066, -5.42], [2.168, 9.198, -5.42], [6.504, 3.066, -5.42], [6.504, 9.198, -5.42], [2.168, 1.533, -3.252], [2.168, 7.665, -3.252], [6.504, 1.533, -3.252], [6.504, 7.665, -3.252], [4.336, 6.132, -3.252], [4.336, 0.0, -3.252], [0.0, 6.132, -3.252], [0.0, 0.0, -3.252], [4.336, 4.599, -1.084], [4.336, 10.731, -1.084], [0.0, 4.599, -1.084], [0.0, 10.731, -1.084], [6.504, 9.198, -1.084], [6.504, 3.066, -1.084], [2.168, 9.198, -1.084], [2.168, 3.066, -1.084], [6.504, 7.665, 1.084], [6.504, 1.533, 1.084], [2.168, 7.665, 1.084], [2.168, 1.533, 1.084], [0.0, 0.0, 1.084], [0.0, 6.132, 1.084], [4.336, 0.0, 1.084], [4.336, 6.132, 1.084], [0.0, 10.731, 3.252], [0.0, 4.599, 3.252], [4.336, 10.731, 3.252], [4.336, 4.599, 3.252], [2.168, 3.066, 3.252], [2.168, 9.198, 3.252], [6.504, 3.066, 3.252], [6.504, 9.198, 3.252], [2.168, 1.533, 5.42], [2.168, 7.665, 5.42], [6.504, 1.533, 5.42], [6.504, 7.665, 5.42], [4.336, 6.132, 5.42], [4.336, 0.0, 5.42], [0.0, 6.132, 5.42], [0.0, 0.0, 5.42], [2.169, 3.076, 7.615], [6.505, 3.075, 7.615], [4.337, 10.752, 7.629], [4.337, 4.614, 7.619], [8.673, 4.614, 7.619], [0.001, 10.752, 7.629], [2.168, 9.192, 7.634], [6.505, 9.192, 7.634], [6.506, 1.56, 9.816], [2.17, 1.56, 9.816], [4.338, 12.271, 9.846], [8.674, 12.271, 9.846], [8.674, 6.131, 9.822], [4.337, 6.131, 9.822], [2.169, 7.671, 9.838], [6.506, 7.671, 9.838], [4.338, 10.776, 12.032], [2.17, 9.247, 11.994], [8.674, 10.776, 12.032], [6.506, 9.247, 11.994], [6.507, 2.971, 12.068], [2.171, 2.971, 12.068], [0.003, 4.683, 12.083], [4.339, 4.683, 12.083], [2.172, 1.374, 14.304], [6.508, 1.374, 14.304], [4.34, 6.471, 14.337], [0.004, 6.471, 14.337], [2.172, 8.116, 14.434], [6.508, 8.116, 14.434], [8.675, 11.923, 14.481], [4.339, 11.922, 14.482], [6.509, 4.455, 14.815], [2.173, 4.455, 14.815], [0.011, 9.922, 17.047], [4.346, 9.922, 17.049], [4.344, 1.69, 17.026], [0.008, 1.69, 17.026], [4.346, 6.06, 17.436], [0.009, 6.061, 17.436], [2.178, 3.92, 18.213], [6.514, 3.918, 18.214], [6.513, 12.01, 18.286], [2.176, 12.01, 18.285], [2.18, 7.991, 18.407], [6.514, 7.991, 18.407], [2.176, 1.833, 19.509], [6.512, 1.832, 19.509], [6.515, 10.035, 19.622], [2.18, 10.035, 19.622], [6.513, 5.916, 19.632], [2.178, 5.916, 19.631], [0.009, 3.87, 20.686], [0.01, 12.067, 20.687], [0.01, 7.987, 20.756], [4.346, 3.87, 20.686], [4.346, 12.066, 20.687], [4.346, 7.988, 20.756], [2.179, 5.914, 21.941], [2.178, 1.845, 21.86], [2.178, 10.035, 21.938], [6.514, 5.914, 21.942], [6.514, 1.845, 21.86], [6.513, 10.036, 21.938], [0.012, 5.906, 23.032], [0.011, 1.85, 22.999], [0.01, 10.046, 23.033], [4.346, 5.907, 23.034], [4.346, 1.849, 22.999], [4.346, 10.047, 23.037], [2.179, 7.982, 24.222], [2.179, 3.875, 24.218], [2.178, 12.08, 24.212], [6.513, 7.981, 24.223], [6.514, 3.874, 24.219], [6.514, 12.081, 24.214], [0.01, 5.93, 25.34], [0.012, 1.847, 25.316], [0.01, 10.033, 25.339], [4.343, 5.931, 25.341], [4.344, 1.847, 25.317], [4.347, 10.033, 25.343], [0.012, 7.983, 26.54], [0.014, 3.886, 26.548], [0.013, 12.074, 26.548], [4.345, 7.983, 26.55], [4.346, 3.885, 26.548], [4.344, 12.076, 26.554], [6.512, 5.938, 27.656], [6.513, 1.844, 27.652], [6.513, 10.028, 27.66], [2.179, 5.936, 27.665], [2.18, 1.847, 27.664], [2.179, 10.031, 27.661], [0.004, 7.991, 28.841], [0.009, 3.885, 28.856], [0.012, 12.066, 28.859], [4.344, 7.993, 28.857], [4.344, 3.876, 28.859], [4.348, 12.073, 28.864], [6.517, 7.983, 29.955], [6.518, 3.896, 29.933], [6.519, 12.066, 29.955], [2.165, 7.986, 29.94], [2.17, 3.901, 29.969], [2.174, 12.067, 29.964], [0.003, 10.018, 31.171], [-0.006, 5.955, 31.136], [0.004, 1.844, 31.142], [4.35, 10.031, 31.174], [4.343, 5.942, 31.134], [4.34, 1.842, 31.143]]}}, {"contact_face": "(001)", "contact_strains_percent": [1.6, -4.2], "area_angstrom2": 106.4, "formula": "Eu33Ga56Sb57Si48", "electron_barrier_eV": 0.4, "hole_barrier_eV": 0.14, "interface_energy_J_per_m2": 0.06, "rough_electron_barriers_at_the_semiconductors_upper_and_lower_faces_from_the_field_in_its_middle_eV": [0.61, 0.19], "k_mesh": [4, 2, 1], "largest_force_eV_per_angstrom": 0.03, "relaxation_settled": true, "thickest_mixed_layer_angstrom": 2.3, "contact_atoms": 81, "contact_atoms_over_3.6_angstrom_from_the_semiconductors": 64, "structure_from_the_learned_potential": {"lattice_angstrom": [[0.0, 6.132, 0.0], [-17.344, 0.0, 0.0], [-1.11, 2.996, 48.75]], "species": ["Si", "Si", "Si", "Si", "Si", "Si", "Si", "Si", "Si", "Si", "Si", "Si", "Eu", "Eu", "Eu", "Eu", "Eu", "Eu", "Ga", "Sb", "Eu", "Ga", "Ga", "Sb", "Sb", "Sb", "Ga", "Eu", "Ga", "Sb", "Ga", "Sb", "Sb", "Ga", "Ga", "Sb", "Sb", "Sb", "Sb", "Ga", "Ga", "Ga", "Ga", "Sb", "Ga", "Sb", "Ga", "Ga", "Sb", "Sb", "Ga", "Sb", "Sb", "Sb", "Sb", "Sb", "Ga", "Ga", "Ga", "Ga", "Sb", "Sb", "Sb", "Sb", "Ga", "Ga", "Ga", "Ga", "Sb", "Sb", "Sb", "Sb", "Ga", "Ga", "Ga", "Ga", "Sb", "Sb", "Sb", "Sb", "Ga", "Ga", "Ga", "Ga", "Sb", "Sb", "Sb", "Sb", "Ga", "Ga", "Ga", "Ga", "Sb", "Sb", "Sb", "Sb", "Ga", "Ga", "Ga", "Ga", "Ga", "Sb", "Sb", "Ga", "Sb", "Sb", "Ga", "Ga", "Sb", "Ga", "Sb", "Ga", "Ga", "Sb", "Ga", "Sb", "Ga", "Ga", "Sb", "Ga", "Sb", "Sb", "Sb", "Ga", "Sb", "Ga", "Sb", "Sb", "Ga", "Ga", "Sb", "Ga", "Eu", "Sb", "Eu", "Eu", "Eu", "Eu", "Eu", "Eu", "Si", "Si", "Si", "Si", "Si", "Si", "Si", "Si", "Si", "Si", "Si", "Si", "Eu", "Eu", "Eu", "Eu", "Eu", "Eu", "Si", "Si", "Si", "Si", "Si", "Si", "Si", "Si", "Si", "Si", "Si", "Si", "Eu", "Eu", "Eu", "Eu", "Eu", "Eu", "Si", "Si", "Si", "Si", "Si", "Si", "Si", "Si", "Si", "Si", "Si", "Si", "Eu", "Eu", "Eu", "Eu", "Eu", "Eu"], "cartesian_positions_angstrom": [[-6.885, 2.811, -19.767], [-4.018, 5.889, -19.729], [-12.586, 2.8, -19.678], [-15.463, 5.884, -19.642], [-9.714, 5.896, -19.698], [-1.029, 2.804, -19.618], [-5.516, 1.277, -18.552], [-13.972, 4.325, -18.476], [-8.306, 4.321, -18.525], [-11.13, 1.294, -18.45], [-2.499, 4.364, -18.401], [-16.954, 1.233, -18.353], [-2.709, 1.295, -17.37], [-16.777, 4.278, -17.24], [-5.483, 4.304, -17.221], [-11.13, 4.411, -17.132], [-13.984, 1.215, -17.066], [-8.271, 1.228, -17.077], [-2.359, 4.146, -15.82], [-4.119, 6.037, -14.724], [-0.508, 1.456, -14.617], [-6.822, 2.977, -14.533], [-15.117, 2.907, -14.486], [-8.797, 4.842, -14.421], [-13.195, 4.827, -14.365], [-0.022, 4.545, -14.041], [-10.989, 3.57, -13.705], [-3.897, 3.159, -13.312], [-8.721, 6.142, -12.073], [-6.592, 1.649, -12.041], [-13.079, 0.017, -12.026], [-15.201, 1.596, -12.01], [-10.891, 1.588, -11.979], [-4.291, 0.151, -11.956], [-17.212, 5.961, -11.774], [-1.969, 1.416, -11.652], [-4.362, 4.564, -9.865], [-8.703, 4.65, -9.831], [-13.002, 4.622, -9.819], [-6.57, 3.071, -9.79], [-10.85, 3.082, -9.768], [-15.12, 3.017, -9.757], [-2.124, 3.077, -9.647], [-17.27, 4.53, -9.61], [-4.354, 6.116, -7.629], [-6.516, 1.54, -7.616], [-8.683, 6.133, -7.609], [-12.984, 6.11, -7.606], [-10.84, 1.545, -7.601], [-15.132, 1.522, -7.577], [-17.317, 0.04, -7.543], [-2.183, 1.515, -7.537], [-13.008, 4.599, -5.42], [-8.672, 4.599, -5.42], [-4.336, 4.599, -5.42], [0.0, 4.599, -5.42], [-10.84, 3.066, -5.42], [-6.504, 3.066, -5.42], [-2.168, 3.066, -5.42], [-15.176, 3.066, -5.42], [-10.84, 1.533, -3.252], [-6.504, 1.533, -3.252], [-2.168, 1.533, -3.252], [-15.176, 1.533, -3.252], [-8.672, 0.0, -3.252], [-4.336, 0.0, -3.252], [0.0, 0.0, -3.252], [-13.008, 0.0, -3.252], [-8.672, 4.599, -1.084], [-4.336, 4.599, -1.084], [0.0, 4.599, -1.084], [-13.008, 4.599, -1.084], [-6.504, 3.066, -1.084], [-2.168, 3.066, -1.084], [-15.176, 3.066, -1.084], [-10.84, 3.066, -1.084], [-6.504, 1.533, 1.084], [-2.168, 1.533, 1.084], [-15.176, 1.533, 1.084], [-10.84, 1.533, 1.084], [-4.336, 0.0, 1.084], [0.0, 0.0, 1.084], [-13.008, 0.0, 1.084], [-8.672, 0.0, 1.084], [-4.336, 4.599, 3.252], [0.0, 4.599, 3.252], [-13.008, 4.599, 3.252], [-8.672, 4.599, 3.252], [-2.168, 3.066, 3.252], [-15.176, 3.066, 3.252], [-10.84, 3.066, 3.252], [-6.504, 3.066, 3.252], [-2.168, 1.533, 5.42], [-15.176, 1.533, 5.42], [-10.84, 1.533, 5.42], [-6.504, 1.533, 5.42], [0.0, 0.0, 5.42], [-13.008, 0.0, 5.42], [-8.672, 0.0, 5.42], [-4.336, 0.0, 5.42], [-6.494, 3.1, 7.548], [-8.684, 4.596, 7.58], [-4.311, 4.598, 7.59], [-10.857, 3.064, 7.591], [-13.02, 4.607, 7.598], [-17.337, 4.607, 7.604], [-2.148, 3.053, 7.606], [-15.179, 3.057, 7.617], [-6.485, 1.494, 9.642], [-8.684, 6.138, 9.746], [-10.865, 1.532, 9.755], [-4.307, 6.109, 9.784], [-13.041, 6.132, 9.781], [-2.151, 1.53, 9.785], [-17.321, 6.132, 9.796], [-15.18, 1.574, 9.83], [-6.469, 3.02, 11.747], [-10.827, 3.097, 11.903], [-8.662, 4.611, 11.904], [-2.132, 3.087, 11.948], [-13.03, 4.628, 11.973], [-4.289, 4.646, 11.999], [-17.349, 4.67, 12.002], [-15.222, 3.061, 12.085], [-6.569, 1.388, 13.892], [-13.032, 0.286, 13.966], [-10.762, 1.725, 14.132], [-2.134, 1.818, 14.248], [-8.915, 5.99, 14.3], [-0.091, 5.979, 14.356], [-15.3, 1.656, 14.36], [-4.121, 0.091, 14.423], [-6.436, 4.385, 14.611], [-12.379, 4.419, 15.834], [-15.458, 4.266, 16.76], [-3.357, 4.16, 16.934], [-12.376, 1.381, 17.058], [-0.679, 1.17, 17.112], [-9.434, 4.281, 17.088], [-6.472, 1.138, 17.145], [-6.413, 4.23, 18.232], [-3.551, 1.158, 18.393], [-9.408, 1.28, 18.343], [-15.23, 1.156, 18.436], [-0.709, 4.221, 18.481], [-12.402, 4.418, 18.422], [-5.005, 5.758, 19.554], [-13.847, 2.783, 19.577], [-7.942, 2.767, 19.553], [-10.852, 5.932, 19.574], [-16.627, 5.77, 19.66], [-2.165, 2.705, 19.658], [-16.639, 2.712, 20.844], [-2.163, 5.773, 20.823], [-5.05, 2.706, 20.745], [-7.937, 5.816, 20.689], [-10.859, 2.811, 20.714], [-13.757, 5.864, 20.821], [-13.73, 2.792, 21.947], [-16.635, 5.785, 22.03], [-2.177, 2.701, 22.024], [-5.061, 5.756, 21.941], [-7.941, 2.747, 21.921], [-10.841, 5.85, 21.928], [-15.186, 4.279, 23.194], [-0.729, 1.182, 23.223], [-3.616, 4.237, 23.177], [-6.5, 1.184, 23.111], [-9.386, 4.298, 23.095], [-12.28, 1.258, 23.135], [-12.286, 4.316, 24.302], [-15.177, 1.225, 24.349], [-0.733, 4.26, 24.38], [-3.621, 1.17, 24.346], [-6.508, 4.258, 24.297], [-9.396, 1.238, 24.284], [-15.177, 4.285, 25.532], [-0.727, 1.203, 25.563], [-3.626, 4.266, 25.523], [-6.512, 1.2, 25.456], [-9.406, 4.298, 25.44], [-12.287, 1.242, 25.479], [-13.732, 5.83, 26.69], [-16.625, 2.753, 26.734], [-2.179, 5.812, 26.754], [-5.067, 2.728, 26.671], [-7.962, 5.812, 26.621], [-10.854, 2.777, 26.662], [-16.609, 5.801, 27.935], [-2.171, 2.746, 27.934], [-5.072, 5.818, 27.891], [-7.972, 2.737, 27.814], [-10.847, 5.821, 27.831], [-13.714, 2.752, 27.884]]}, "structure_relaxed_in_r2scan": {"lattice_angstrom": [[0.0, 6.132, 0.0], [-17.344, 0.0, 0.0], [-1.101, 3.016, 48.203]], "species": ["Si", "Si", "Si", "Si", "Si", "Si", "Si", "Si", "Si", "Si", "Si", "Si", "Eu", "Eu", "Eu", "Eu", "Eu", "Eu", "Ga", "Sb", "Eu", "Ga", "Ga", "Sb", "Sb", "Sb", "Ga", "Eu", "Ga", "Sb", "Ga", "Sb", "Sb", "Ga", "Ga", "Sb", "Sb", "Sb", "Sb", "Ga", "Ga", "Ga", "Ga", "Sb", "Ga", "Sb", "Ga", "Ga", "Sb", "Sb", "Ga", "Sb", "Sb", "Sb", "Sb", "Sb", "Ga", "Ga", "Ga", "Ga", "Sb", "Sb", "Sb", "Sb", "Ga", "Ga", "Ga", "Ga", "Sb", "Sb", "Sb", "Sb", "Ga", "Ga", "Ga", "Ga", "Sb", "Sb", "Sb", "Sb", "Ga", "Ga", "Ga", "Ga", "Sb", "Sb", "Sb", "Sb", "Ga", "Ga", "Ga", "Ga", "Sb", "Sb", "Sb", "Sb", "Ga", "Ga", "Ga", "Ga", "Ga", "Sb", "Sb", "Ga", "Sb", "Sb", "Ga", "Ga", "Sb", "Ga", "Sb", "Ga", "Ga", "Sb", "Ga", "Sb", "Ga", "Ga", "Sb", "Ga", "Sb", "Sb", "Sb", "Ga", "Sb", "Ga", "Sb", "Sb", "Ga", "Ga", "Sb", "Ga", "Eu", "Sb", "Eu", "Eu", "Eu", "Eu", "Eu", "Eu", "Si", "Si", "Si", "Si", "Si", "Si", "Si", "Si", "Si", "Si", "Si", "Si", "Eu", "Eu", "Eu", "Eu", "Eu", "Eu", "Si", "Si", "Si", "Si", "Si", "Si", "Si", "Si", "Si", "Si", "Si", "Si", "Eu", "Eu", "Eu", "Eu", "Eu", "Eu", "Si", "Si", "Si", "Si", "Si", "Si", "Si", "Si", "Si", "Si", "Si", "Si", "Eu", "Eu", "Eu", "Eu", "Eu", "Eu"], "cartesian_positions_angstrom": [[-6.905, 2.75, -19.506], [-4.034, 5.831, -19.482], [-12.613, 2.795, -19.436], [-15.493, 5.872, -19.426], [-9.728, 5.874, -19.463], [-1.07, 2.752, -19.421], [-5.493, 1.222, -18.303], [-14.029, 4.32, -18.248], [-8.307, 4.289, -18.297], [-11.16, 1.301, -18.226], [-2.518, 4.323, -18.251], [-17.001, 1.223, -18.156], [-2.673, 1.238, -17.251], [-16.858, 4.266, -17.208], [-5.474, 4.246, -17.14], [-11.153, 4.409, -17.065], [-14.047, 1.194, -17.024], [-8.287, 1.165, -17.022], [-2.342, 4.005, -15.722], [-4.088, 5.95, -14.735], [-0.408, 1.544, -14.613], [-6.897, 2.908, -14.622], [-15.05, 2.986, -14.515], [-8.79, 4.872, -14.441], [-13.144, 4.869, -14.363], [0.047, 4.631, -14.101], [-10.953, 3.592, -13.667], [-4.079, 3.045, -13.387], [-8.745, 6.101, -12.055], [-6.612, 1.584, -12.061], [-13.06, 0.029, -12.007], [-15.191, 1.624, -12.052], [-10.878, 1.591, -11.955], [-4.28, 0.096, -12.001], [-17.234, 6.021, -11.807], [-1.998, 1.486, -11.751], [-4.356, 4.564, -9.874], [-8.692, 4.637, -9.813], [-13.014, 4.634, -9.808], [-6.561, 3.043, -9.828], [-10.853, 3.097, -9.751], [-15.132, 3.02, -9.781], [-2.127, 3.074, -9.688], [-17.283, 4.552, -9.658], [-4.357, 6.114, -7.635], [-6.509, 1.546, -7.623], [-8.673, 6.137, -7.603], [-12.999, 6.117, -7.597], [-10.842, 1.54, -7.597], [-15.143, 1.534, -7.588], [-17.321, 0.033, -7.56], [-2.184, 1.52, -7.562], [-13.008, 4.599, -5.42], [-8.672, 4.599, -5.42], [-4.336, 4.599, -5.42], [0.0, 4.599, -5.42], [-10.84, 3.066, -5.42], [-6.504, 3.066, -5.42], [-2.168, 3.066, -5.42], [-15.176, 3.066, -5.42], [-10.84, 1.533, -3.252], [-6.504, 1.533, -3.252], [-2.168, 1.533, -3.252], [-15.176, 1.533, -3.252], [-8.672, 0.0, -3.252], [-4.336, 0.0, -3.252], [0.0, 0.0, -3.252], [-13.008, 0.0, -3.252], [-8.672, 4.599, -1.084], [-4.336, 4.599, -1.084], [0.0, 4.599, -1.084], [-13.008, 4.599, -1.084], [-6.504, 3.066, -1.084], [-2.168, 3.066, -1.084], [-15.176, 3.066, -1.084], [-10.84, 3.066, -1.084], [-6.504, 1.533, 1.084], [-2.168, 1.533, 1.084], [-15.176, 1.533, 1.084], [-10.84, 1.533, 1.084], [-4.336, 0.0, 1.084], [0.0, 0.0, 1.084], [-13.008, 0.0, 1.084], [-8.672, 0.0, 1.084], [-4.336, 4.599, 3.252], [0.0, 4.599, 3.252], [-13.008, 4.599, 3.252], [-8.672, 4.599, 3.252], [-2.168, 3.066, 3.252], [-15.176, 3.066, 3.252], [-10.84, 3.066, 3.252], [-6.504, 3.066, 3.252], [-2.168, 1.533, 5.42], [-15.176, 1.533, 5.42], [-10.84, 1.533, 5.42], [-6.504, 1.533, 5.42], [0.0, 0.0, 5.42], [-13.008, 0.0, 5.42], [-8.672, 0.0, 5.42], [-4.336, 0.0, 5.42], [-6.489, 3.1, 7.575], [-8.677, 4.614, 7.61], [-4.307, 4.611, 7.618], [-10.844, 3.068, 7.611], [-13.013, 4.614, 7.613], [-17.341, 4.624, 7.63], [-2.149, 3.052, 7.63], [-15.183, 3.068, 7.626], [-6.475, 1.504, 9.697], [-8.675, 6.147, 9.806], [-10.85, 1.56, 9.804], [-4.296, 6.112, 9.839], [-13.028, 6.167, 9.794], [-2.147, 1.553, 9.841], [-17.324, 6.141, 9.847], [-15.179, 1.589, 9.85], [-6.462, 3.025, 11.814], [-10.823, 3.127, 11.97], [-8.645, 4.642, 11.997], [-2.126, 3.088, 12.037], [-13.026, 4.661, 11.992], [-4.289, 4.66, 12.086], [-17.337, 4.684, 12.081], [-15.205, 3.074, 12.106], [-6.561, 1.418, 14.01], [-13.032, 0.326, 13.987], [-10.741, 1.738, 14.22], [-2.122, 1.802, 14.363], [-8.9, 6.003, 14.449], [0.003, 5.995, 14.452], [-15.266, 1.742, 14.447], [-4.133, 0.094, 14.558], [-6.452, 4.398, 14.61], [-12.377, 4.409, 15.853], [-15.403, 4.255, 16.9], [-3.433, 4.113, 16.994], [-12.385, 1.346, 17.087], [-0.682, 1.167, 17.153], [-9.447, 4.223, 17.117], [-6.495, 1.086, 17.171], [-6.46, 4.197, 18.183], [-3.576, 1.109, 18.298], [-9.411, 1.247, 18.264], [-15.221, 1.171, 18.355], [-0.725, 4.205, 18.386], [-12.399, 4.406, 18.415], [-5.006, 5.7, 19.471], [-13.826, 2.757, 19.496], [-7.935, 2.728, 19.469], [-10.85, 5.907, 19.489], [-16.635, 5.764, 19.552], [-2.175, 2.662, 19.547], [-16.644, 2.713, 20.736], [-2.167, 5.752, 20.713], [-5.055, 2.682, 20.652], [-7.946, 5.791, 20.623], [-10.858, 2.784, 20.641], [-13.767, 5.852, 20.724], [-13.745, 2.776, 21.83], [-16.645, 5.785, 21.88], [-2.18, 2.702, 21.876], [-5.061, 5.761, 21.81], [-7.954, 2.731, 21.801], [-10.855, 5.827, 21.816], [-15.194, 4.274, 23.013], [-0.744, 1.178, 23.028], [-3.632, 4.231, 22.991], [-6.511, 1.178, 22.938], [-9.398, 4.287, 22.934], [-12.29, 1.245, 22.966], [-12.297, 4.298, 24.122], [-15.185, 1.213, 24.148], [-0.74, 4.251, 24.171], [-3.629, 1.17, 24.143], [-6.518, 4.249, 24.11], [-9.408, 1.217, 24.1], [-15.185, 4.281, 25.323], [-0.73, 1.196, 25.338], [-3.632, 4.255, 25.306], [-6.518, 1.185, 25.254], [-9.416, 4.281, 25.247], [-12.301, 1.232, 25.28], [-13.733, 5.817, 26.435], [-16.622, 2.736, 26.455], [-2.186, 5.797, 26.462], [-5.075, 2.712, 26.408], [-7.971, 5.796, 26.378], [-10.853, 2.752, 26.409], [-16.621, 5.796, 27.625], [-2.179, 2.731, 27.613], [-5.092, 5.786, 27.581], [-7.978, 2.72, 27.534], [-10.857, 5.814, 27.558], [-13.725, 2.756, 27.603]]}}, {"contact_face": "(110)", "contact_strains_percent": [1.6, -4.7], "area_angstrom2": 79.8, "formula": "Eu18Ga34Sb36Si26", "electron_barrier_eV": 0.41, "hole_barrier_eV": 0.13, "interface_energy_J_per_m2": 0.27, "rough_electron_barriers_at_the_semiconductors_upper_and_lower_faces_from_the_field_in_its_middle_eV": [0.23, 0.58], "k_mesh": [4, 2, 1], "largest_force_eV_per_angstrom": 0.058, "relaxation_settled": true, "thickest_mixed_layer_angstrom": 2.4, "contact_atoms": 44, "contact_atoms_over_3.6_angstrom_from_the_semiconductors": 26, "structure_from_the_learned_potential": {"lattice_angstrom": [[0.0, 6.132, 0.0], [-13.008, 0.0, 0.0], [-0.739, -2.748, 38.978]], "species": ["Eu", "Si", "Si", "Si", "Eu", "Si", "Si", "Si", "Si", "Si", "Eu", "Eu", "Si", "Eu", "Sb", "Eu", "Eu", "Ga", "Sb", "Sb", "Ga", "Sb", "Sb", "Sb", "Ga", "Ga", "Ga", "Ga", "Ga", "Sb", "Sb", "Ga", "Sb", "Sb", "Sb", "Sb", "Ga", "Ga", "Ga", "Sb", "Sb", "Sb", "Ga", "Ga", "Ga", "Sb", "Sb", "Sb", "Ga", "Ga", "Ga", "Sb", "Sb", "Sb", "Ga", "Ga", "Ga", "Sb", "Sb", "Sb", "Ga", "Ga", "Ga", "Sb", "Sb", "Sb", "Ga", "Ga", "Ga", "Ga", "Sb", "Ga", "Sb", "Sb", "Ga", "Ga", "Sb", "Sb", "Ga", "Ga", "Sb", "Eu", "Sb", "Sb", "Sb", "Ga", "Eu", "Si", "Eu", "Ga", "Eu", "Eu", "Si", "Si", "Si", "Si", "Si", "Eu", "Si", "Si", "Si", "Eu", "Si", "Si", "Eu", "Eu", "Si", "Si", "Si", "Si", "Eu", "Eu", "Si", "Si"], "cartesian_positions_angstrom": [[-12.457, 5.429, -17.332], [-7.09, 5.513, -17.274], [-4.831, 5.352, -17.214], [-11.341, 2.303, -17.183], [-5.96, 2.394, -17.152], [-0.63, 2.379, -17.07], [-10.396, 3.971, -15.731], [-1.602, 0.728, -15.625], [-3.895, 0.623, -15.579], [-8.152, 4.351, -15.509], [-9.071, 1.186, -15.352], [-2.931, 3.735, -15.087], [-0.162, 5.475, -14.337], [-12.636, 2.457, -13.92], [-6.453, 3.207, -13.875], [-10.036, 4.82, -12.72], [-5.277, 0.157, -12.635], [-0.843, 5.953, -12.105], [-2.448, 1.867, -12.076], [-10.206, 1.725, -11.893], [-7.644, 2.341, -11.627], [-4.38, 4.66, -9.886], [-0.047, 4.614, -9.881], [-8.518, 4.767, -9.805], [-2.267, 3.063, -9.758], [-10.695, 3.204, -9.693], [-6.452, 3.067, -9.552], [-0.022, 6.133, -7.654], [-4.323, 6.05, -7.642], [-10.861, 1.562, -7.605], [-2.192, 1.527, -7.595], [-8.679, 0.032, -7.571], [-6.477, 1.469, -7.497], [0.0, 4.599, -5.42], [-8.672, 4.599, -5.42], [-4.336, 4.599, -5.42], [-10.84, 3.066, -5.42], [-6.504, 3.066, -5.42], [-2.168, 3.066, -5.42], [-10.84, 1.533, -3.252], [-6.504, 1.533, -3.252], [-2.168, 1.533, -3.252], [-8.672, 0.0, -3.252], [-4.336, 0.0, -3.252], [0.0, 0.0, -3.252], [-8.672, 4.599, -1.084], [-4.336, 4.599, -1.084], [0.0, 4.599, -1.084], [-6.504, 3.066, -1.084], [-2.168, 3.066, -1.084], [-10.84, 3.066, -1.084], [-6.504, 1.533, 1.084], [-2.168, 1.533, 1.084], [-10.84, 1.533, 1.084], [-4.336, 0.0, 1.084], [0.0, 0.0, 1.084], [-8.672, 0.0, 1.084], [-4.336, 4.599, 3.252], [0.0, 4.599, 3.252], [-8.672, 4.599, 3.252], [-2.168, 3.066, 3.252], [-10.84, 3.066, 3.252], [-6.504, 3.066, 3.252], [-2.168, 1.533, 5.42], [-10.84, 1.533, 5.42], [-6.504, 1.533, 5.42], [0.0, 0.0, 5.42], [-8.672, 0.0, 5.42], [-4.336, 0.0, 5.42], [-2.266, 3.12, 7.521], [-12.999, 4.536, 7.569], [-10.737, 3.054, 7.591], [-4.422, 4.614, 7.599], [-8.613, 4.612, 7.619], [-6.522, 2.976, 7.671], [-13.011, 0.27, 9.465], [-2.302, 1.594, 9.641], [-10.685, 1.535, 9.754], [-4.412, 6.099, 9.805], [-8.576, 6.023, 9.894], [-6.515, 1.612, 9.993], [-12.997, 3.386, 10.918], [-0.061, 0.174, 12.206], [-4.431, 4.927, 12.233], [-8.676, 4.784, 12.32], [-6.576, 2.877, 12.69], [-3.356, 1.786, 12.849], [-1.926, 4.683, 13.201], [-9.973, 1.587, 13.246], [-11.237, 4.511, 13.436], [-6.615, 5.819, 14.859], [-0.288, 2.753, 15.217], [-5.519, 2.758, 15.225], [-1.487, 5.816, 15.267], [-7.819, 2.645, 15.311], [-12.13, 5.874, 15.354], [-11.081, 1.274, 16.803], [-9.956, 4.262, 16.835], [-8.804, 1.078, 16.817], [-4.631, 4.316, 16.858], [-2.368, 4.28, 16.959], [-3.516, 1.217, 17.046], [-5.621, 5.74, 18.556], [-12.079, 2.731, 18.48], [-6.754, 2.711, 18.51], [-0.211, 5.808, 18.518], [-7.872, 5.776, 18.541], [-1.332, 2.729, 18.502], [-11.103, 4.29, 20.073], [-4.596, 1.155, 20.135], [-9.99, 1.215, 20.157], [-3.457, 4.21, 20.172], [-8.857, 4.332, 20.218], [-2.339, 1.116, 20.228]]}, "structure_relaxed_in_r2scan": {"lattice_angstrom": [[0.0, 6.132, 0.0], [-13.008, 0.0, 0.0], [-0.83, -2.725, 38.319]], "species": ["Eu", "Si", "Si", "Si", "Eu", "Si", "Si", "Si", "Si", "Si", "Eu", "Eu", "Si", "Eu", "Sb", "Eu", "Eu", "Ga", "Sb", "Sb", "Ga", "Sb", "Sb", "Sb", "Ga", "Ga", "Ga", "Ga", "Ga", "Sb", "Sb", "Ga", "Sb", "Sb", "Sb", "Sb", "Ga", "Ga", "Ga", "Sb", "Sb", "Sb", "Ga", "Ga", "Ga", "Sb", "Sb", "Sb", "Ga", "Ga", "Ga", "Sb", "Sb", "Sb", "Ga", "Ga", "Ga", "Sb", "Sb", "Sb", "Ga", "Ga", "Ga", "Sb", "Sb", "Sb", "Ga", "Ga", "Ga", "Ga", "Sb", "Ga", "Sb", "Sb", "Ga", "Ga", "Sb", "Sb", "Ga", "Ga", "Sb", "Eu", "Sb", "Sb", "Sb", "Ga", "Eu", "Si", "Eu", "Ga", "Eu", "Eu", "Si", "Si", "Si", "Si", "Si", "Eu", "Si", "Si", "Si", "Eu", "Si", "Si", "Eu", "Eu", "Si", "Si", "Si", "Si", "Eu", "Eu", "Si", "Si"], "cartesian_positions_angstrom": [[-12.371, 5.389, -17.098], [-7.028, 5.462, -17.005], [-4.778, 5.388, -16.988], [-11.3, 2.273, -16.97], [-5.916, 2.368, -16.98], [-0.57, 2.271, -16.939], [-10.337, 3.959, -15.575], [-1.558, 0.581, -15.53], [-3.831, 0.673, -15.397], [-8.128, 4.345, -15.238], [-9.013, 1.17, -15.33], [-2.789, 3.722, -15.234], [-0.181, 5.343, -14.208], [-12.588, 2.31, -13.984], [-6.295, 3.175, -13.825], [-10.262, 4.842, -12.658], [-5.269, 0.131, -12.674], [-0.792, 5.996, -12.007], [-2.439, 1.873, -12.143], [-10.174, 1.747, -11.992], [-7.622, 2.336, -11.622], [-4.416, 4.695, -9.9], [-0.065, 4.597, -9.837], [-8.563, 4.799, -9.867], [-2.305, 3.074, -9.808], [-10.711, 3.175, -9.718], [-6.477, 3.077, -9.558], [-0.043, 6.141, -7.636], [-4.344, 6.065, -7.637], [-10.872, 1.554, -7.61], [-2.215, 1.544, -7.621], [-8.688, 0.024, -7.579], [-6.498, 1.482, -7.504], [0.0, 4.599, -5.42], [-8.672, 4.599, -5.42], [-4.336, 4.599, -5.42], [-10.84, 3.066, -5.42], [-6.504, 3.066, -5.42], [-2.168, 3.066, -5.42], [-10.84, 1.533, -3.252], [-6.504, 1.533, -3.252], [-2.168, 1.533, -3.252], [-8.672, 0.0, -3.252], [-4.336, 0.0, -3.252], [0.0, 0.0, -3.252], [-8.672, 4.599, -1.084], [-4.336, 4.599, -1.084], [0.0, 4.599, -1.084], [-6.504, 3.066, -1.084], [-2.168, 3.066, -1.084], [-10.84, 3.066, -1.084], [-6.504, 1.533, 1.084], [-2.168, 1.533, 1.084], [-10.84, 1.533, 1.084], [-4.336, 0.0, 1.084], [0.0, 0.0, 1.084], [-8.672, 0.0, 1.084], [-4.336, 4.599, 3.252], [0.0, 4.599, 3.252], [-8.672, 4.599, 3.252], [-2.168, 3.066, 3.252], [-10.84, 3.066, 3.252], [-6.504, 3.066, 3.252], [-2.168, 1.533, 5.42], [-10.84, 1.533, 5.42], [-6.504, 1.533, 5.42], [0.0, 0.0, 5.42], [-8.672, 0.0, 5.42], [-4.336, 0.0, 5.42], [-2.25, 3.119, 7.539], [-12.979, 4.536, 7.588], [-10.72, 3.046, 7.613], [-4.403, 4.634, 7.622], [-8.607, 4.635, 7.643], [-6.511, 3.0, 7.678], [-12.983, 0.233, 9.51], [-2.277, 1.601, 9.667], [-10.674, 1.574, 9.814], [-4.377, 6.096, 9.852], [-8.586, 6.023, 9.939], [-6.501, 1.607, 10.014], [-13.016, 3.35, 10.961], [-0.031, 0.152, 12.223], [-4.422, 4.93, 12.28], [-8.648, 4.794, 12.376], [-6.644, 2.842, 12.68], [-3.362, 1.769, 12.829], [-1.908, 4.601, 13.144], [-10.028, 1.473, 13.362], [-11.246, 4.37, 13.368], [-6.622, 5.779, 14.907], [-0.332, 2.754, 15.162], [-5.533, 2.64, 15.098], [-1.52, 5.871, 15.134], [-7.847, 2.697, 15.184], [-12.17, 5.786, 15.276], [-11.106, 1.275, 16.585], [-9.985, 4.252, 16.679], [-8.843, 1.068, 16.609], [-4.625, 4.234, 16.659], [-2.379, 4.308, 16.801], [-3.518, 1.186, 16.856], [-5.623, 5.734, 18.248], [-12.127, 2.685, 18.229], [-6.76, 2.676, 18.232], [-0.218, 5.773, 18.27], [-7.87, 5.74, 18.245], [-1.379, 2.7, 18.259], [-11.106, 4.263, 19.711], [-4.618, 1.104, 19.85], [-9.991, 1.19, 19.805], [-3.503, 4.188, 19.811], [-8.869, 4.254, 19.824], [-2.358, 1.108, 19.862]]}}], "notes_on_the_results": {"notes": ["at electron barriers under 0.20 eV the Fermi level is inside r²SCAN's own conduction band, whose electrons may hold the barrier up", "in all of its cells the two crystals have mixed, so the interface isn't abrupt: the barrier there is that of the mixed layer found, and not of the contact's own crystal and face, and the interface energy includes the heat of that reaction, as far as this thin cell and short search let it go", "the search could add or remove atoms at the chemical potentials given, as if from a reservoir, and the interface energy includes what that gained; had the two crystals been their only source, with pure elements left over, the same cells would give 0.67 J/m², or less if those elements reacted in turn", "the learned potential has this contact's own cell up to 5% from r²SCAN's, so its choice of cells is less sure", "the calculated gap is 0.2 to 0.4 eV narrower than the measured one", "the learned potential has no spin; in r²SCAN the moments were started parallel, and some may have turned over; no other start was tried, though another order may lie lower, and the real crystal may be antiferromagnetic or nonmagnetic"]}, "run_times": ["structure search with the learned potential PET-MAD, 3 runs (114 to 204 atoms): 606 to 1,236 s each on 16 vCPUs (AMD EPYC, Intel Xeon).", "r²SCAN relaxation in our DFT code, 2 runs (194 to 204 atoms): 728 to 1,558 s each on 60 vCPUs (Intel Xeon).", "r²SCAN single point in our DFT code (204 atoms): 8,702 s on 60 vCPUs (Intel Xeon).", "r²SCAN single point in our DFT code (194 atoms): 457 s on 60 vCPUs (AMD EPYC).", "r²SCAN relaxation in our DFT code (114 atoms): 612 s on 16 vCPUs (AMD EPYC).", "r²SCAN single point in our DFT code (114 atoms): 309 s on 16 vCPUs (AMD EPYC).", "r²SCAN relaxation of the bulk contact, strained and unstrained, in our DFT code, 3 runs (6 atoms): 429 to 762 s each on 4 vCPUs (Intel Xeon)."]}